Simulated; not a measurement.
{"film": "amorphous In–Ga–Zn oxide (In:Ga:Zn = 1:3:2)", "defect": "none", "method": "Plane-wave PAW DFT in VASP 6.6.1, with the potentials In_d, Ga_d_GW, Zn, O and H, at 450 eV, in a periodic amorphous cell of about 72 metal atoms, made self-consistent at the one k-point (¼, ¼, ¼). Each run begins with a rough one in PBEsol, which in a charged cell gives a BRMIX warning, as it starts from neutral atoms. Every run is a single point at a structure that r²SCAN relaxed in our DFT code, in a cell that a learned potential had quenched. r²SCAN and LAK are meta-GGAs, and HSE06 is a screened hybrid. A quadrupole coupling, as NMR sees it, is C_Q = eQV_zz/h, where V_zz is the largest principal value in size of the electric field gradient at the nucleus, with the atoms at rest and no spin. η is that tensor's asymmetry, from 0 to 1, and near 1 the sign of C_Q means little. Q is 2.85783 for ²H, −25.58 for ¹⁷O, 772 for ¹¹⁵In, 107 for ⁷¹Ga and 122 for ⁶⁷Zn, in mb (Pyykkö, Mol. Phys. 116, 1328, 2018), the last good to 8%. The cores are frozen, so their polarisation is left out. Semicore r²SCAN frees the s and p shells under the metals' d shells, with their _sv_GW potentials at 520 eV. In, Ga and Zn count as bonded to O within 2.65, 2.35 and 2.5 Å, and to H within 2.45, 2.2 and 2.25, and H to O within 1.3.", "film's_making": "The film is modelled by 8 cubic, periodic and stoichiometric cells of 168 atoms, with no surface and no hydrogen of their own. A learned potential cooled each from a melt, at 10 K/ps from 1,900 to 700 K, at no pressure. r²SCAN relaxed the cells to zero pressure, though a cube keeps a shear stress of about 1 GPa, and aged them: it put a vacancy (neutral, and +2) or a proton at each O, or a hydride beside each metal atom, relaxed, undid that and relaxed again, and kept any form that was over 0.04 eV lower with no O–O or metal–metal bond. A wider search can still find lower ones. A sputtered or ALD film isn't made so, and its structure may differ.", "known_errors": "Against PySCF's r²SCAN with all electrons in 11 small molecules, the gradients at In, Ga and Zn were on average 10 to 12% too small with the usual potentials, and 2 to 4% with semicore ones, which free the next s and p shells. With either they were about 4% too small at O, and 3% too large at H. In four cells of amorphous InGaZnO₄, semicore potentials raised In's by 10%, Ga's by 9% and Zn's by 4%. No value here is corrected for that. In five defects' cells with the usual potentials, a cutoff of 600 eV or four k-points moved an element's in r²SCAN by under 1% on average. No larger cell was tried, and no second code has repeated a film.", "lab_check": "Against seven measured couplings of Zn, Ga and O in crystalline oxides and hydroxides, r²SCAN's median miss was 20%, which misses our bar of 15%, LAK's 20% and HSE06's 18%. r²SCAN's were 20 to 26% too small at three Ga, 43% at the one Zn, and up to 17% too large at three O. With semicore potentials, which we tried afterwards, its median miss was 18%. We found none at In or H, or in a film.", "series": "Quadrupole couplings: perfect cells of amorphous In–Ga–Zn oxide (In:Ga:Zn = 1:3:2)", "cell": {"name": "cell 6", "atoms": "In12 Ga36 Zn24 O96", "side_Å": 12.77, "film's_density_g/cm³": 5.48}, "¹¹⁵In": {"columns": "the atom (and its neighbours), its shortest and longest bonds in Å, C_Q in MHz in r²SCAN, LAK, HSE06 and semicore r²SCAN, and η in r²SCAN", "rows": ["0 (6 O) 2.17 2.32 -81 -80 -86 -99 0.39", "1 (6 O) 2.12 2.24 137 135 143 144 0.73", "2 (6 O) 2.09 2.47 252 251 266 282 0.18", "3 (5 O) 2.02 2.59 -237 -235 -252 -263 0.42", "4 (5 O) 2.08 2.22 -192 -191 -202 -221 0.50", "5 (6 O) 2.07 2.34 177 176 187 187 0.84", "6 (5 O) 2.03 2.47 -380 -378 -401 -408 0.54", "7 (5 O) 2.04 2.17 284 281 301 313 0.44", "8 (6 O) 2.13 2.25 151 150 158 162 0.48", "9 (5 O) 2.06 2.29 194 191 205 217 0.96", "10 (5 O) 2.05 2.34 -247 -247 -258 -265 0.81", "11 (6 O) 2.05 2.32 210 208 221 231 0.78"], "mean_size_of_C_Q_MHz": {"all": {"r²SCAN": 212, "LAK": 210, "HSE06": 223, "semicore r²SCAN": 233}, "the 6 with 5 O": {"r²SCAN": 256, "LAK": 254, "HSE06": 270, "semicore r²SCAN": 281}, "the 6 with 6 O": {"r²SCAN": 168, "LAK": 167, "HSE06": 177, "semicore r²SCAN": 184}}}, "⁷¹Ga": {"columns": "the atom (and its neighbours), its shortest and longest bonds in Å, C_Q in MHz in r²SCAN, LAK, HSE06 and semicore r²SCAN, and η in r²SCAN", "rows": ["12 (4 O) 1.83 1.94 21.6 21.6 22.5 23.5 0.05", "13 (4 O) 1.80 1.93 -20.2 -20.1 -21.0 -21.9 0.54", "14 (5 O) 1.83 2.21 11.4 11.5 11.9 12.3 0.18", "15 (4 O) 1.81 1.88 15.2 15.3 15.9 16.2 0.57", "16 (4 O) 1.80 1.90 -15.7 -15.6 -16.3 -17.1 0.96", "17 (5 O) 1.88 2.09 -13.7 -13.7 -14.0 -14.5 0.43", "18 (4 O) 1.82 1.90 15.4 15.3 16.0 17.0 0.67", "19 (4 O) 1.85 1.88 -11.4 -11.4 -11.8 -12.4 0.80", "20 (5 O) 1.84 2.08 -19.7 -20.0 -20.4 -21.5 0.56", "21 (5 O) 1.87 2.01 9.2 9.2 9.5 9.8 0.80", "22 (4 O) 1.81 1.88 11.3 11.4 12.0 12.5 0.14", "23 (4 O) 1.82 1.86 23.0 22.8 23.7 24.9 0.38", "24 (4 O) 1.83 1.88 -17.6 -17.8 -18.4 -19.2 0.34", "25 (4 O) 1.83 1.89 -13.7 -13.8 -14.3 -15.4 0.98", "26 (4 O) 1.82 1.91 17.2 17.2 18.0 19.0 0.32", "27 (5 O) 1.83 2.18 -24.4 -24.5 -25.3 -26.8 0.66", "28 (4 O) 1.86 1.94 25.5 25.8 26.3 27.8 0.36", "29 (5 O) 1.86 2.00 -12.6 -12.7 -13.1 -13.7 0.29", "30 (4 O) 1.83 1.90 12.9 12.9 13.5 13.4 0.55", "31 (4 O) 1.80 1.86 -10.3 -10.3 -10.8 -11.2 0.71", "32 (4 O) 1.80 1.86 7.5 7.5 7.8 8.1 0.78", "33 (4 O) 1.90 1.99 22.7 23.0 23.3 24.4 0.77", "34 (4 O) 1.84 1.87 19.0 18.9 19.6 20.9 0.29", "35 (4 O) 1.79 1.88 18.9 18.8 19.6 20.5 0.63", "36 (4 O) 1.82 2.00 26.2 26.5 27.2 28.5 0.46", "37 (4 O) 1.81 1.89 11.1 11.0 11.6 12.1 0.63", "38 (4 O) 1.81 1.90 22.7 22.8 23.4 25.0 0.43", "39 (5 O) 1.86 2.02 -7.9 -7.8 -8.0 -8.7 0.23", "40 (5 O) 1.81 2.35 -19.2 -19.3 -20.1 20.8 0.96", "41 (4 O) 1.80 1.89 -16.9 -17.0 -17.8 -18.6 0.82", "42 (4 O) 1.83 1.86 6.9 6.8 7.1 7.4 0.26", "43 (4 O) 1.84 1.88 -10.7 -10.7 -11.0 -11.9 0.86", "44 (5 O) 1.86 2.10 -16.4 -16.7 -17.3 -18.2 0.60", "45 (5 O) 1.89 1.98 14.6 14.6 15.1 15.7 0.58", "46 (4 O) 1.81 1.88 19.4 19.6 20.0 21.1 0.73", "47 (4 O) 1.83 1.91 20.4 20.3 21.0 22.3 0.24"], "mean_size_of_C_Q_MHz": {"all": {"r²SCAN": 16.2, "LAK": 16.2, "HSE06": 16.8, "semicore r²SCAN": 17.6}, "the 26 with 4 O": {"r²SCAN": 16.7, "LAK": 16.7, "HSE06": 17.3, "semicore r²SCAN": 18.2}, "the 10 with 5 O": {"r²SCAN": 14.9, "LAK": 15.0, "HSE06": 15.5, "semicore r²SCAN": 16.2}}}, "⁶⁷Zn": {"columns": "the atom (and its neighbours), its shortest and longest bonds in Å, C_Q in MHz in r²SCAN, LAK, HSE06 and semicore r²SCAN, and η in r²SCAN", "rows": ["48 (4 O) 1.92 2.15 23.7 24.1 -24.4 24.9 0.97", "49 (4 O) 1.92 2.12 31.3 31.6 31.8 32.5 0.59", "50 (4 O) 1.89 1.98 22.0 22.2 22.3 22.8 0.83", "51 (4 O) 1.92 2.03 14.2 14.3 14.5 14.9 0.55", "52 (4 O) 1.92 2.11 19.4 19.8 19.9 19.8 0.47", "53 (5 O) 1.95 2.33 21.1 21.6 21.2 21.9 0.52", "54 (4 O) 1.91 2.12 22.6 23.2 23.2 23.1 0.77", "55 (5 O) 1.95 2.26 20.6 20.9 20.9 21.4 0.56", "56 (4 O) 1.87 2.10 -26.2 -26.5 -27.3 -26.7 0.29", "57 (4 O) 1.86 2.01 -23.2 -23.4 -24.4 -23.6 0.57", "58 (4 O) 1.93 2.00 22.0 22.3 22.4 21.8 0.59", "59 (5 O) 1.97 2.27 22.6 23.2 22.8 23.7 0.26", "60 (5 O) 1.97 2.20 15.6 16.0 15.7 17.0 0.65", "61 (4 O) 1.90 2.10 24.7 25.2 25.0 25.1 0.44", "62 (4 O) 1.97 2.04 27.8 28.3 28.0 29.5 0.24", "63 (4 O) 1.93 2.15 -27.7 -28.0 -29.0 -28.5 0.43", "64 (5 O) 1.90 2.38 -25.6 -25.9 -26.6 -26.1 0.49", "65 (4 O) 1.93 2.01 13.2 13.4 13.4 14.1 0.74", "66 (4 O) 1.86 2.08 -22.1 -22.4 -23.1 -21.8 0.50", "67 (5 O) 1.96 2.24 -18.0 -18.5 -18.7 -19.3 0.88", "68 (5 O) 1.93 2.23 -22.0 -22.4 -22.7 -22.6 0.57", "69 (5 O) 1.94 2.35 -9.0 -9.2 -9.3 -8.6 0.36", "70 (4 O) 1.94 2.10 35.6 36.2 35.8 37.5 0.14", "71 (5 O) 1.95 2.32 -22.6 -23.0 -23.6 -23.3 0.33"], "mean_size_of_C_Q_MHz": {"all": {"r²SCAN": 22.2, "LAK": 22.6, "HSE06": 22.7, "semicore r²SCAN": 22.9}, "the 15 with 4 O": {"r²SCAN": 23.7, "LAK": 24.1, "HSE06": 24.3, "semicore r²SCAN": 24.4}, "the 9 with 5 O": {"r²SCAN": 19.7, "LAK": 20.1, "HSE06": 20.2, "semicore r²SCAN": 20.4}}}, "¹⁷O": {"columns": "the atom (and its neighbours), its shortest and longest bonds in Å, C_Q in MHz in r²SCAN, LAK, HSE06 and semicore r²SCAN, and η in r²SCAN", "rows": ["72 (InGa2) 1.83 2.17 4.53 4.22 4.70 4.55 0.58", "73 (In2GaZn) 1.98 2.24 3.17 2.94 3.33 3.17 0.58", "74 (InGaZn2) 1.86 2.24 2.29 2.19 2.36 2.28 0.65", "75 (InGa2Zn) 1.88 2.29 2.72 2.60 2.78 2.73 0.59", "76 (Ga3Zn) 1.94 2.09 -2.53 -2.46 -2.60 -2.53 0.90", "77 (InGaZn) 1.83 2.17 5.34 4.94 5.60 5.34 0.22", "78 (Ga2Zn) 1.81 1.97 6.03 5.62 6.24 6.05 0.54", "79 (InGa2) 1.83 2.09 5.25 4.85 5.49 5.26 0.24", "80 (In2Ga2) 1.89 2.32 -2.98 -2.87 -3.04 -2.99 0.69", "81 (GaZn2) 1.85 1.91 -3.47 -3.36 -3.58 -3.47 0.61", "82 (InGa3) 1.89 2.21 3.53 3.33 3.66 3.54 0.93", "83 (Ga2Zn2) 1.88 2.03 1.88 1.83 1.97 1.90 0.93", "84 (Ga2Zn2) 1.83 2.11 4.08 3.87 4.21 4.09 0.81", "85 (In2Zn) 1.86 2.09 4.25 3.85 4.50 4.25 0.81", "86 (In2Zn2) 1.95 2.14 0.99 0.85 1.12 0.99 0.62", "87 (Ga2Zn2) 1.89 2.32 3.21 3.05 3.35 3.22 0.22", "88 (InGaZn) 1.86 2.08 6.60 6.16 6.83 6.60 0.28", "89 (Ga2Zn) 1.85 1.94 5.81 5.43 6.01 5.82 0.93", "90 (InGaZn) 1.81 2.16 5.21 4.77 5.45 5.22 0.37", "91 (In3Zn) 1.98 2.21 2.23 2.13 -2.31 2.21 0.90", "92 (InGaZn) 1.86 2.13 4.39 4.11 4.53 4.38 0.92", "93 (In2Ga2) 1.90 2.47 -3.30 -3.13 -3.39 -3.31 0.73", "94 (InGaZn2) 1.93 2.22 -2.82 -2.76 -2.90 -2.83 0.51", "95 (InGa2) 1.85 2.15 4.90 4.57 5.13 4.91 0.69", "96 (InGa2) 1.82 2.15 4.22 3.92 4.46 4.24 0.63", "97 (Ga2Zn) 1.81 2.01 6.20 5.88 6.35 6.21 0.50", "98 (In2GaZn) 1.87 2.34 2.40 2.31 2.46 2.39 0.91", "99 (InGaZn) 1.83 2.14 4.91 4.69 5.02 4.91 0.35", "100 (InZn2) 1.92 2.05 4.73 4.36 4.95 4.73 0.12", "101 (Ga3) 1.86 1.92 4.71 4.41 4.91 4.73 0.26", "102 (InGa2) 1.84 2.18 -3.63 -3.47 -3.77 -3.64 0.13", "103 (In2Zn) 2.00 2.04 5.71 5.17 6.00 5.69 0.40", "104 (Ga2Zn2) 1.86 2.18 -2.78 -2.70 -2.89 -2.80 0.27", "105 (Ga2Zn) 1.80 1.98 3.91 3.58 4.11 3.92 0.72", "106 (Ga2Zn) 1.83 1.93 5.37 4.98 5.57 5.37 0.55", "107 (InGaZn2) 1.88 2.13 1.85 1.76 1.94 1.85 0.75", "108 (Ga2Zn) 1.84 1.98 4.54 4.25 4.71 4.54 0.85", "109 (In3Zn) 1.90 2.47 -2.26 -2.14 -2.34 -2.25 0.20", "110 (InGaZn) 1.87 2.03 5.64 5.30 5.83 5.64 0.58", "111 (Ga2Zn) 1.86 1.99 4.75 4.54 4.87 4.75 0.42", "112 (GaZn3) 1.87 2.15 2.61 2.50 2.72 2.61 0.84", "113 (InGa2Zn) 1.98 2.14 -1.16 -1.08 -1.26 -1.16 0.77", "114 (Ga3) 1.80 2.10 5.52 5.17 5.69 5.54 0.58", "115 (InGa2) 1.85 2.34 5.14 4.78 5.38 5.15 0.37", "116 (InGaZn2) 1.94 2.19 1.71 1.66 1.77 1.71 0.57", "117 (InGaZn2) 1.83 2.15 -2.58 -2.38 -2.76 -2.59 0.77", "118 (Ga2Zn) 1.84 2.00 4.85 4.56 5.03 4.86 0.55", "119 (Ga2Zn) 1.83 2.01 -3.73 -3.57 -3.86 -3.75 0.72", "120 (InGaZn2) 1.87 2.38 4.30 4.15 4.42 4.29 0.21", "121 (Ga2Zn) 1.87 1.96 4.47 4.23 4.60 4.47 0.63", "122 (Ga2Zn2) 1.84 2.16 -2.78 -2.63 -2.90 -2.80 0.85", "123 (InGa2) 1.85 2.17 4.89 4.62 5.08 4.91 0.88", "124 (Ga2Zn) 1.82 1.97 5.68 5.37 5.86 5.70 0.54", "125 (Ga2Zn2) 1.87 2.26 3.04 2.83 3.20 3.05 0.59", "126 (Ga3) 1.79 2.02 6.41 6.06 6.57 6.43 0.27", "127 (InGaZn2) 1.83 2.22 -4.22 -3.98 -4.42 -4.22 0.10", "128 (Ga2Zn) 1.80 2.00 5.47 5.15 5.61 5.48 0.92", "129 (InGaZn2) 1.90 2.15 3.27 3.07 3.41 3.26 0.59", "130 (Ga2Zn) 1.81 1.93 5.01 4.61 5.24 5.02 0.31", "131 (In2Zn2) 1.95 2.59 4.06 3.77 4.25 4.06 0.37", "132 (InGaZn2) 1.88 2.27 3.11 2.84 3.32 3.11 0.22", "133 (Ga3) 1.86 1.94 4.58 4.20 4.80 4.60 0.52", "134 (Ga2Zn) 1.82 1.99 -4.50 -4.31 -4.65 -4.53 0.74", "135 (Ga2Zn) 1.84 2.01 5.54 5.11 5.72 5.55 0.43", "136 (InGa2Zn) 1.93 2.16 -2.49 -2.38 -2.55 -2.49 0.75", "137 (InGaZn) 1.82 2.24 2.73 2.48 2.92 2.73 0.80", "138 (InGaZn) 1.88 2.21 -3.63 -3.43 -3.75 -3.65 0.42", "139 (In2Ga) 1.80 2.13 4.12 3.80 4.31 4.12 0.54", "140 (Ga3) 1.83 2.00 3.80 3.49 3.98 3.81 0.83", "141 (GaZn3) 1.88 2.23 3.66 3.50 3.75 3.65 0.40", "142 (Ga2Zn) 1.83 1.95 5.67 5.29 5.88 5.68 0.34", "143 (Ga2Zn) 1.83 1.97 4.68 4.35 4.87 4.68 0.41", "144 (Ga2Zn) 1.84 1.97 4.88 4.67 4.97 4.89 0.37", "145 (GaZn2) 1.82 1.99 4.15 3.86 4.32 4.15 0.83", "146 (InGaZn) 1.84 2.15 3.95 3.69 4.09 3.95 0.64", "147 (Ga3) 1.81 1.89 5.90 5.45 6.12 5.92 0.33", "148 (In2Ga2) 1.86 2.35 -3.33 -3.20 -3.47 -3.34 0.85", "149 (InGa2) 1.85 2.32 5.76 5.45 5.95 5.77 0.38", "150 (Ga3) 1.83 2.02 3.29 3.01 3.49 3.30 0.36", "151 (InGa2) 1.82 2.11 4.23 3.85 4.45 4.25 0.30", "152 (InGaZn2) 1.83 2.16 -2.35 -2.15 -2.54 -2.36 0.75", "153 (InGa2) 1.84 2.15 5.44 5.08 5.67 5.45 0.25", "154 (Ga2Zn2) 1.91 2.12 3.01 -2.87 3.10 3.01 0.98", "155 (InGaZn) 1.83 2.06 5.99 5.52 6.26 5.99 0.51", "156 (GaZn2) 1.82 1.99 4.37 4.06 4.53 4.37 0.81", "157 (Ga2Zn) 1.85 2.04 5.66 5.31 5.87 5.67 0.48", "158 (Ga2Zn) 1.83 2.03 5.41 5.05 5.62 5.42 0.23", "159 (Ga3) 1.85 1.89 6.02 5.62 6.23 6.04 0.10", "160 (InGa2) 1.81 2.17 4.83 4.46 5.07 4.85 0.14", "161 (GaZn3) 1.89 2.35 3.46 3.30 3.52 3.44 0.12", "162 (In2Ga) 1.83 2.15 6.53 6.19 6.74 6.53 0.42", "163 (GaZn2) 1.83 1.92 4.28 3.99 4.43 4.29 0.81", "164 (InGaZn2) 1.86 2.20 4.34 4.08 4.50 4.34 0.43", "165 (InGaZn2) 1.90 2.33 4.58 4.36 4.70 4.57 0.51", "166 (Ga2Zn) 1.85 1.96 -4.38 -4.18 -4.55 -4.39 0.99", "167 (GaZn3) 1.89 2.13 -2.70 -2.54 -2.85 -2.71 0.92"], "mean_size_of_C_Q_MHz": {"all": {"r²SCAN": 4.14, "LAK": 3.88, "HSE06": 4.3, "semicore r²SCAN": 4.15}, "the 59 with 3 metals": {"r²SCAN": 4.91, "LAK": 4.58, "HSE06": 5.1, "semicore r²SCAN": 4.92}, "the 37 with 4 metals": {"r²SCAN": 2.91, "LAK": 2.76, "HSE06": 3.03, "semicore r²SCAN": 2.91}}}, "run_times": ["r²SCAN ground state, with core levels and field gradients, in VASP (168 atoms): 1,169 s on 16 vCPUs (AMD EPYC).", "LAK ground state, with core levels and field gradients, in VASP (168 atoms): 613 s on 16 vCPUs (Intel Xeon).", "HSE06 ground state, with core levels and field gradients, in VASP (168 atoms): 2,582 s on 16 vCPUs (AMD EPYC).", "semicore r²SCAN ground state, with core levels and field gradients, in VASP (168 atoms): 1,819 s on 16 vCPUs (Intel Xeon)."]}